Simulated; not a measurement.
{"formula": "NiFe2O4", "space_group": "Imma", "property": "cell", "units": {"volume": "Å³ per atom", "a": "Å", "b": "Å", "c": "Å"}, "notes": ["A calculated cell leaves out zero-point and thermal expansion, unless its method names them.", "The starting structure is a calculated one from the Materials Project, with 14 atoms in the primitive cell.", "The real crystal is a cubic inverse spinel, with Ni and Fe mixed on the octahedral sites. This is an ordered model of it, in Imma, whose a and b axes lie at 45° to the cube's.", "The ground states with a U are in r²SCAN+U (U = 2.4 eV on Ni and 2.5 eV on Fe) and PBE+U (U = 6.2 eV on Ni and 3.5 eV on Fe).", "Each ground state has the lowest of a few collinear magnetic orders, which needn't be the real crystal's.", "A method without structure_from relaxed the crystal itself. Its time sums all of its runs on this crystal, with any search of magnetic orders. A method with structure_from starts from that ground state, whose runs its time leaves out, and so does one with relaxed_again_from, which then relaxes the crystal by its own method. Runs on elements and free atoms, which many crystals share, are mostly left out too. Machines differ, so like runs' times can differ severalfold. K-points are counted before symmetry."], "notes_on_several_methods": [{"methods": ["AM05", "BLYP", "PBE", "PBEsol", "revPBE", "RPBE", "BEEF-vdW", "optB86b-vdW", "optB88-vdW", "PBE+D3", "rev-vdW-DF2", "revPBE+D3", "vdW-DF-cx", "vdW-DF2"], "note": "The ground state's runs didn't search the filling of the open d or f shell, so a state of lower energy, perhaps with a gap, may have been missed."}], "caution": "Some of these results are doubtful; see the notes after them.", "calculated": {"GGAs": [{"method": "AM05", "program": "VASP 6.6.1", "values": {"volume": 9.87, "a": 5.784, "b": 5.851, "c": 8.165}, "magnetic_order": "ferrimagnetic"}, {"method": "BLYP", "program": "our DFT code", "values": {"volume": 10.7, "a": 5.959, "b": 5.993, "c": 8.386}, "magnetic_order": "ferrimagnetic", "vCPU_hours": 14, "longest_run": "Our DFT code, BLYP relaxation (28 atoms, 150 k-points, spin-polarised, 6 steps): 18 min on 16 vCPUs (Intel Xeon)"}, {"method": "PBE", "program": "VASP 6.6.1", "values": {"volume": 10.35, "a": 5.894, "b": 5.929, "c": 8.292}, "magnetic_order": "ferrimagnetic"}, {"method": "PBE", "program": "our DFT code", "values": {"volume": 10.34, "a": 5.892, "b": 5.929, "c": 8.287}, "magnetic_order": "ferrimagnetic", "vCPU_hours": 13, "longest_run": "Our DFT code, PBE relaxation (28 atoms, 150 k-points, spin-polarised, 6 steps): 8.8 min on 16 vCPUs (Intel Xeon)"}, {"method": "PBEsol", "program": "our DFT code", "values": {"volume": 9.86, "a": 5.782, "b": 5.85, "c": 8.157}, "magnetic_order": "ferrimagnetic", "vCPU_hours": 6.0, "longest_run": "Our DFT code, PBEsol single point (14 atoms, 5×5×5 k-mesh, spin-polarised, light settings): 4.9 min on 4 vCPUs (Intel Xeon)"}, {"method": "PBEsol", "program": "VASP 6.6.1", "values": {"volume": 9.87, "a": 5.782, "b": 5.856, "c": 8.16}, "magnetic_order": "ferrimagnetic"}, {"method": "revPBE", "program": "our DFT code", "values": {"volume": 10.61, "a": 5.949, "b": 5.973, "c": 8.357}, "magnetic_order": "ferrimagnetic", "vCPU_hours": 15, "longest_run": "Our DFT code, revPBE relaxation (14 atoms, 300 k-points, spin-polarised, 9 steps): 12 min on 16 vCPUs (Intel Xeon)"}, {"method": "RPBE", "program": "our DFT code", "values": {"volume": 10.7, "a": 5.969, "b": 5.99, "c": 8.383}, "magnetic_order": "ferrimagnetic", "vCPU_hours": 20, "longest_run": "Our DFT code, RPBE relaxation (28 atoms, 150 k-points, spin-polarised, 6 steps): 14 min on 16 vCPUs (Intel Xeon)"}, {"method": "PBEsol, at 300 K with vibrations, on the crystal relaxed again in that", "program": "Our DFT code; the learned potential PET-OMat", "relaxed_again_from": "r²SCAN+U", "calculation": "quasi-harmonic phonons", "magnetic_order_of_its_ground_state": "ferrimagnetic", "notes": ["Learned potentials only chose its wavevectors and screened its stability."], "values": {"volume": 9.95}, "details": {"volume": "and 9.85 without them"}, "vCPU_hours": 62, "longest_run": "Our DFT code, PBEsol single point (28 atoms, 108 k-points, spin-polarised): 6.4 min on 16 vCPUs (Intel Xeon)"}], "GGAs with dispersion forces": [{"method": "BEEF-vdW", "program": "VASP 6.6.1", "values": {"volume": 10.6, "a": 5.949, "b": 5.968, "c": 8.36}, "magnetic_order": "ferrimagnetic"}, {"method": "optB86b-vdW", "program": "VASP 6.6.1", "values": {"volume": 10.11, "a": 5.841, "b": 5.89, "c": 8.227}, "magnetic_order": "ferrimagnetic"}, {"method": "optB88-vdW", "program": "VASP 6.6.1", "values": {"volume": 10.24, "a": 5.868, "b": 5.913, "c": 8.266}, "magnetic_order": "ferrimagnetic"}, {"method": "PBE+D3", "program": "our DFT code", "caution": "Some of these results are doubtful; see the notes after them.", "values": {"volume": 10.16, "a": 5.853, "b": 5.9, "c": 8.24}, "magnetic_order": "ferrimagnetic", "vCPU_hours": 11, "longest_run": "Our DFT code, PBE+D3 relaxation (14 atoms, 300 k-points, spin-polarised, 10 steps): 6.5 min on 16 vCPUs (AMD EPYC)"}, {"method": "rev-vdW-DF2", "program": "VASP 6.6.1", "values": {"volume": 10.13, "a": 5.842, "b": 5.896, "c": 8.233}, "magnetic_order": "ferrimagnetic"}, {"method": "revPBE+D3", "program": "our DFT code", "caution": "Some of these results are doubtful; see the notes after them.", "values": {"volume": 10.24, "a": 5.871, "b": 5.911, "c": 8.257}, "magnetic_order": "ferrimagnetic", "vCPU_hours": 9.5, "longest_run": "Our DFT code, revPBE+D3 relaxation (14 atoms, 5×5×5 k-mesh, spin-polarised, 11 steps): 4.1 min on 16 vCPUs (Intel Xeon)"}, {"method": "vdW-DF-cx", "program": "VASP 6.6.1", "values": {"volume": 10.02, "a": 5.79, "b": 5.887, "c": 8.227}, "magnetic_order": "ferrimagnetic, undecided"}, {"method": "vdW-DF2", "program": "VASP 6.6.1", "values": {"volume": 10.97, "a": 6.01, "b": 6.04, "c": 8.463}, "magnetic_order": "ferrimagnetic"}], "meta-GGAs": [{"method": "LAK", "program": "VASP 6.6.1", "values": {"volume": 10.57, "a": 5.95, "b": 5.945, "c": 8.369}, "magnetic_order": "ferrimagnetic"}, {"method": "r²SCAN", "program": "our DFT code", "values": {"volume": 10.22, "a": 5.886, "b": 5.885, "c": 8.264}, "magnetic_order": "ferrimagnetic", "vCPU_hours": 2.4, "longest_run": "Our DFT code, r²SCAN single point (14 atoms, 72 k-points, spin-polarised, light settings): 2.1 min on 4 vCPUs (Intel Xeon)"}, {"method": "r²SCAN", "program": "VASP 6.6.1", "values": {"volume": 10.22, "a": 5.887, "b": 5.886, "c": 8.257}, "magnetic_order": "ferrimagnetic"}, {"method": "r²SCAN", "program": "ABINIT 10.8.3", "values": {"volume": 10.24, "a": 5.889, "b": 5.888, "c": 8.268}, "magnetic_order": "ferrimagnetic"}, {"method": "r²SCAN+D3", "program": "our DFT code", "caution": "Some of these results are doubtful; see the notes after them.", "values": {"volume": 10.15, "a": 5.872, "b": 5.871, "c": 8.243}, "magnetic_order": "ferrimagnetic", "vCPU_hours": 1.9, "longest_run": "Our DFT code, r²SCAN+D3 single point (14 atoms, 72 k-points, spin-polarised, light settings): 97 s on 4 vCPUs (Intel Xeon)"}, {"method": "r²SCAN+D4", "program": "our DFT code", "values": {"volume": 10.31, "a": 5.941, "b": 5.868, "c": 8.28}, "magnetic_order": "ferrimagnetic", "vCPU_hours": 3.7, "longest_run": "Our DFT code, r²SCAN+D4 relaxation (14 atoms, 5×5×5 k-mesh, spin-polarised, 27 steps): 6.1 min on 16 vCPUs (Intel Xeon)"}, {"method": "r²SCAN+rVV10", "program": "our DFT code", "values": {"volume": 10.14, "a": 5.87, "b": 5.869, "c": 8.239}, "magnetic_order": "ferrimagnetic", "vCPU_hours": 2.6, "longest_run": "Our DFT code, r²SCAN+rVV10 single point (14 atoms, 4×4×4 k-mesh, spin-polarised): 2.2 min on 4 vCPUs (Intel Xeon)"}], "functionals with a Hubbard U": [{"method": "PBE+U", "program": "our DFT code", "values": {"volume": 10.8, "a": 5.997, "b": 5.975, "c": 8.438}, "magnetic_order": "ferrimagnetic", "vCPU_hours": 1.4, "longest_run": "Our DFT code, PBE+U single point (28 atoms, 36 k-points, spin-polarised, light settings): 2.0 min on 4 vCPUs (Intel Xeon)"}, {"method": "r²SCAN+U", "program": "our DFT code", "values": {"volume": 10.42, "a": 5.931, "b": 5.904, "c": 8.333}, "magnetic_order": "ferrimagnetic", "vCPU_hours": 1.6, "longest_run": "Our DFT code, r²SCAN+U single point (28 atoms, 24 k-points, spin-polarised, light settings): 84 s on 4 vCPUs (Intel Xeon)"}, {"method": "r²SCAN+U, at 300 K with vibrations", "program": "Our DFT code; the learned potential PET-OMat", "structure_from": "r²SCAN+U", "calculation": "quasi-harmonic phonons", "magnetic_order_of_its_ground_state": "ferrimagnetic", "notes": ["Learned potentials only chose its wavevectors and screened its stability."], "values": {"volume": 10.52}, "details": {"volume": "and 10.42 without them"}, "vCPU_hours": 12, "longest_run": "Our DFT code, r²SCAN+U single point (28 atoms, 72 k-points, spin-polarised): 6.0 min on 16 vCPUs (Intel Xeon)"}], "hybrid functionals": [{"method": "B3LYP", "program": "our DFT code", "values": {"volume": 10.59, "a": 5.956, "b": 5.944, "c": 8.373}, "magnetic_order": "ferrimagnetic", "vCPU_hours": 25, "longest_run": "Our DFT code, B3LYP single point (14 atoms, 48 k-points, spin-polarised): 27 min on 16 vCPUs (Intel Xeon)"}, {"method": "HSE06", "program": "our DFT code", "values": {"volume": 10.34, "a": 5.915, "b": 5.893, "c": 8.304}, "magnetic_order": "ferrimagnetic", "vCPU_hours": 13, "longest_run": "Our DFT code, HSE06 single point with band energies (14 atoms, 48 k-points, bands at 2 k-points, spin-polarised): 18 min on 16 vCPUs (AMD EPYC)"}, {"method": "HSE06+D3", "program": "our DFT code", "caution": "Some of these results are doubtful; see the notes after them.", "values": {"volume": 10.17, "a": 5.883, "b": 5.861, "c": 8.255}, "magnetic_order": "ferrimagnetic", "vCPU_hours": 15, "longest_run": "Our DFT code, HSE06 single point with band energies (14 atoms, 48 k-points, bands at 2 k-points, spin-polarised): 19 min on 16 vCPUs (AMD EPYC)"}, {"method": "HSEsol", "program": "our DFT code", "values": {"volume": 10.05, "a": 5.859, "b": 5.839, "c": 8.223}, "magnetic_order": "ferrimagnetic", "vCPU_hours": 18, "longest_run": "Our DFT code, HSEsol single point with band energies (14 atoms, 48 k-points, bands at 2 k-points, spin-polarised): 19 min on 16 vCPUs (AMD EPYC)"}, {"method": "PBE0", "program": "our DFT code", "values": {"volume": 10.33, "a": 5.914, "b": 5.892, "c": 8.303}, "magnetic_order": "ferrimagnetic", "vCPU_hours": 26, "longest_run": "Our DFT code, PBE0 single point with band energies (14 atoms, 48 k-points, bands at 2 k-points, spin-polarised): 34 min on 16 vCPUs (AMD EPYC)"}, {"method": "r²SCAN0", "program": "our DFT code", "values": {"volume": 10.23, "a": 5.895, "b": 5.867, "c": 8.281}, "magnetic_order": "ferrimagnetic", "vCPU_hours": 10, "longest_run": "Our DFT code, r²SCAN0 relaxation (14 atoms, 4×4×4 k-mesh, spin-polarised, 5 steps): 7.0 min on 16 vCPUs (Intel Xeon)"}, {"method": "r²SCANh", "program": "our DFT code", "values": {"volume": 10.24, "a": 5.895, "b": 5.878, "c": 8.275}, "magnetic_order": "ferrimagnetic", "vCPU_hours": 20, "longest_run": "Our DFT code, r²SCANh single point with band energies (14 atoms, 48 k-points, bands at 2 k-points, spin-polarised): 17 min on 16 vCPUs (AMD EPYC)"}]}, "without_a_value": [{"methods": ["rVV10 in VASP"], "why": "It gave no result. The electrons did not reach self-consistency."}, {"methods": ["SCAN in VASP"], "why": "Our set-up doesn't run it."}, {"methods": ["r²SCAN-L in VASP"], "why": "Our set-up doesn't run it."}, {"methods": ["OFR2 in VASP"], "why": "Our set-up doesn't run it."}, {"methods": ["AFQMC on the volume"], "why": "Our set-up doesn't run it: As it's set up here, AFQMC walks closed shells at one k-point, so it takes only an insulator without moments, and this crystal isn't one."}], "notes_on_the_results": {"notes_on_several_methods": [{"methods": ["PBE+D3", "revPBE+D3", "r²SCAN+D3", "HSE06+D3"], "note": "D3's coefficients change steeply with this crystal's size, which may have given it a false cell, energy, modulus or magnetic order."}]}}